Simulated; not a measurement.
{"film": "amorphous In–Ga–Zn oxide (In:Ga:Zn = 3:2:1)", "defect": "an oxygen vacancy", "method": "Plane-wave PAW DFT in VASP 6.6.1, with the potentials In_d, Ga_d_GW, Zn, O and H, at 450 eV, in a periodic amorphous cell of about 72 metal atoms, made self-consistent at the one k-point (¼, ¼, ¼). Each run begins with a rough one in PBEsol, which in a charged cell gives a BRMIX warning, as it starts from neutral atoms. Every run is a single point at a structure that r²SCAN relaxed in our DFT code, in a cell that a learned potential had quenched. A defect's structure is a minimum from a search about one site. It needn't be the lowest there, nor its charge the stable one. The cell has one defect for about 100 O, and a uniform background cancels any charge. Its O are matched to the perfect film's by the least movement, which also names any vacant site, and a distance from the defect is from the nearest of that site and its H. r²SCAN and LAK are meta-GGAs, and HSE06 is a screened hybrid. A shift is a core electron's binding energy, as XPS sees it, less its element's mean in the perfect cell. An initial-state shift has no hole, and is that of the depth of r²SCAN's 1s level, for the metals too. A shift with the hole comes from the cost in total energy of taking an electron from one atom's O 1s, In 3d, Ga 2p or Zn 2p shell and out of the cell, while the valence electrons relax, without spin, and the atoms and the other core electrons are held. That cost less the 1s level's depth is set against its mean over eight O, or two atoms of that metal, drawn at random from the perfect cell, and the difference is added to the initial-state shift. A defect's cell is aligned with the perfect one on the levels of the half of the atoms that lie furthest from the defect. The atoms described are any hydroxyl's O, the nearest metal to any H on metal and, where electrons are trapped, the nearby metal or pair of metals whose spheres gain most s electrons in r²SCAN. Beside an H, those must also match the metals that hold the electrons in our DFT code. If that leaves no O or no metal, the most changed one is added, which is that within 4 Å whose 1s level the defect moves most, up or down. In, Ga and Zn count as bonded to O within 2.65, 2.35 and 2.5 Å, and to H within 2.45, 2.2 and 2.25, and H to O within 1.3.", "film's_making": "The film is modelled by 8 cubic, periodic and stoichiometric cells of 174 atoms, with no surface and no hydrogen of their own. A learned potential cooled each from a melt, at 10 K/ps from 1,900 to 700 K, at no pressure. r²SCAN relaxed the cells to zero pressure, though a cube keeps a shear stress of about 1 GPa, and aged them: it put a vacancy (neutral, and +2) or a proton at each O, or a hydride beside each metal atom, relaxed, undid that and relaxed again, and kept any form that was over 0.04 eV lower with no O–O or metal–metal bond. A wider search can still find lower ones. A sputtered or ALD film isn't made so, and its structure may differ.", "known_errors": "An initial-state shift can have the wrong sign beside a defect: in our first 450 or so defects, r²SCAN's hole added 0.4 to 1.0 eV at a hydroxyl, and took 0.3 to 1.0 eV from a metal with trapped electrons, 0.2 ± 0.1 from a hydride's metal and 0.1 ± 0.2 from an O beside a vacancy. Beside a charged defect that was alone, with no free carriers, the shifts would be roughly 0.2 eV higher for each positive charge and lower for each negative one, which can be 100% of them, and that isn't added. The few drawn atoms leave the zero of the shifts with a hole unsure by about 0.04 eV, or 8% of a shift of 0.5 eV. In five defects' cells, a cutoff of 600 eV or four k-points moved r²SCAN's shifts by at most 0.01 eV, or 2% of their mean size. Between gases, such shifts were within about 5% of those of PySCF with all electrons, though each metal had only two or three gases. No larger cell was tried, and no second code has repeated a film.", "lab_check": "Against hydroxyls' measured O 1s shifts in eight crystalline hydroxides and oxyhydroxides, r²SCAN's were 14% (0.16 eV) off on average, mostly too small, which passes our bar of 25%. LAK's and HSE06's were 12% off. In amorphous InGaZnO₄, ZnGa₂O₄ and ZnAl₂O₄, seven separations of O 1s from a metal's line, less the same in that metal's own oxide, were 92% (0.23 eV) off in r²SCAN, which misses that bar, though the sources themselves scatter by 0.1 to 0.3 eV. The shifts of metal–metal bonds in GaSe and InSe had the right sign and were 33% too small, but are too few for a test. No shift at a vacancy or a hydride was checked.", "series": "XPS shifts: oxygen vacancies in amorphous In–Ga–Zn oxide (In:Ga:Zn = 3:2:1)", "cell": {"name": "cell 8, site 129", "atoms_with_no_defect": "In36 Ga24 Zn12 O102", "side_Å": 13.08, "film's_density_g/cm³": 6.15}, "charge": "0", "metals_about_the_vacant_site_in_the_perfect_film": "In3Zn", "atoms_within_4_Å_of_the_defect_or_described_below,_by_their_numbers_in_this_cell,_xyz_in_Å": "the vacant site: 0.00 0.00 0.00; In 26: 0.79 -1.65 -0.45; Zn 60: -1.60 0.06 -1.10; In 13: -0.94 -0.22 1.86; O 84: -2.26 -1.43 0.49; O 155: 1.12 0.70 2.47; O 106: 1.80 -0.96 -2.23; O 81: -1.70 1.83 1.76; O 92: -1.66 2.20 -1.41; O 164: 2.55 -1.59 0.91; In 5: 2.09 2.09 1.22; O 121: -0.81 0.28 -3.09; O 122: -0.67 -2.59 -1.83; O 129: 0.19 -1.85 2.67; O 99: 3.19 0.84 -0.05; Zn 63: -0.11 2.17 -2.73; Zn 66: 1.94 -1.09 2.78; O 142: 0.70 3.52 0.52; Ga 59: -2.08 -2.90 -0.68; In 7: -1.38 3.39 0.29; Ga 55: 0.63 -0.71 -3.61; O 109: 1.70 2.54 -2.23; O 94: -3.14 -0.41 -2.13", "about_this_form": ["In r²SCAN this form's highest filled level lies over the conduction edge or within 0.3 eV of it, so in a larger cell the band may take its electrons."], "atoms": [{"line": "O 1s of atom 122", "is": "the most changed O within 4 Å", "neighbours_(and_how_many_O_each_metal_has)": "Ga at 1.85 Å (4 O), In at 2.19 Å (6 O), In at 2.22 Å (4 O)", "from_the_defect_Å": 3.24, "in_the_perfect_film": "Ga at 1.85 Å (4 O), In at 2.12 Å (5 O), In at 2.25 Å (6 O)", "moved_from_there_Å": 0.1, "initial-state_shift_in_r²SCAN_eV": -0.29, "of_which_the_change_from_the_perfect_film_eV": -0.25, "shift_with_the_hole_eV": {"r²SCAN": -0.64, "LAK": -0.65, "HSE06": -0.71}}, {"line": "In 3d of atom 26", "is": "a metal with a share of the trapped electrons", "neighbours": "O at 2.16, 2.22, 2.22 and 2.29 Å; nearest metal Zn at 3.01 Å", "from_the_defect_Å": 1.89, "in_the_perfect_film": "O at 2.11, 2.12, 2.16, 2.17 and 2.17 Å; nearest metal Ga at 3.15 Å", "moved_from_there_Å": 0.29, "s_electrons_gained_in_r²SCAN": 0.11, "initial-state_shift_in_r²SCAN_eV": 0.2, "of_which_the_change_from_the_perfect_film_eV": 0.06, "shift_with_the_hole_eV": {"r²SCAN": -0.57, "LAK": -0.59, "HSE06": -0.66}}], "other_atoms_within_4_Å": {"columns": "the atom (and its neighbours), its distance from the defect in Å, its initial-state shift in r²SCAN, and the change in that from the perfect film, in eV", "rows": ["Zn 60 (4 O, was 5 O) 1.94 0.66 0.50", "In 13 (5 O, was 6 O) 2.10 0.09 0.32", "O 84 (In2GaZn) 2.72 -0.23 0.25", "O 155 (In2GaZn) 2.80 0.20 0.23", "O 106 (InGaZn) 3.02 -0.22 -0.02", "O 81 (In3Ga) 3.05 -0.01 0.07", "O 92 (InGaZn2) 3.09 0.53 0.10", "O 164 (InGa2Zn) 3.13 0.23 -0.18", "In 5 (5 O) 3.20 0.71 0.31", "O 121 (Ga2Zn2) 3.21 0.19 0.07", "O 129 (InGaZn) 3.25 -0.47 -0.04", "O 99 (InGa2) 3.30 0.34 0.24", "Zn 63 (5 O) 3.49 -0.10 0.06", "Zn 66 (4 O) 3.56 0.06 -0.04", "O 142 (In4) 3.63 0.51 0.04", "Ga 59 (4 O) 3.63 -0.20 0.02", "In 7 (5 O) 3.67 0.20 0.02", "Ga 55 (4 O) 3.74 -0.23 -0.04", "O 109 (InGaZn, was In2GaZn) 3.78 -0.42 -0.24", "O 94 (Ga2Zn) 3.82 -0.67 -0.13"]}, "initial-state_shifts_in_r²SCAN_of_the_cell's_101_O": {"mean_change_from_the_perfect_film_of_the_13_within_4_Å_eV": 0.01, "greatest_eV": {"here": 1.28, "at_the_same_sites_in_the_perfect_film": 1.36}, "number_over_+0.8_eV": {"here": 2, "at_the_same_sites_in_the_perfect_film": 2}}, "mean_seconds_for_one_hole_on_16_vCPUs,_with_the_last_two_starting_from_r²SCAN's_orbitals": {"the start in PBEsol": 348, "r²SCAN": 591, "LAK": 778, "HSE06": 3974}, "run_times": ["r²SCAN ground state, with core levels and field gradients, in VASP, 2 runs (173 to 174 atoms): 682 to 703 s each on 16 vCPUs (Intel Xeon).", "single points with a core hole in r²SCAN, then LAK, then HSE06, in VASP, 2 runs (173 atoms): 5,353 to 6,036 s each on 16 vCPUs (AMD EPYC).", "LAK ground state, with core levels and field gradients, in VASP (173 atoms): 998 s on 16 vCPUs (AMD EPYC).", "HSE06 ground state, with core levels and field gradients, in VASP (173 atoms): 2,640 s on 16 vCPUs (Intel Xeon)."]}